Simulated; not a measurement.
{"formula": "TlCuScBr6", "space_group": "C2", "property": "Bader charges", "method": {"name": "r²SCAN+U+rVV10 (U = 3 eV on Cu), with Bader's analysis of the density", "program": "our DFT code", "known_error": "In our tests on over 100 crystals, our DFT code's and VASP's mean charges of an element differed by 0.01 e in the median, and by about 0.3 e at most, in perchlorates, where our DFT code's match a calculation with all the electrons."}, "notes": ["Sites are numbered by element in the order of the structure's list, and are given only where an element's atoms differ by 0.05 e or more.", "A Bader charge is not an oxidation state: in a salt it's usually smaller, and in an alloy it also counts how the atoms share the space.", "Our own script averages the atoms' charges, and gives any maximum of the density on a bond between two like atoms of a non-metal or metalloid to those atoms.", "The values leave out spin–orbit coupling.", "The remaining notes are on the crystal's structure and ground state.", "In our tests on five chlorides and bromides, the gap in r²SCAN with a U was up to 1.5 eV too narrow.", "r²SCAN+U+rVV10 can choose the wrong magnetic order, or give one to a crystal that really has none.", "Where Cu is beyond divalent, the gap and the moments can be false: r²SCAN with a U gave both to LaCuO₃, whose films are paramagnetic metals (Wang et al., arXiv:2504.07369, 2025).", "With a U, an order of the d orbitals can distort a crystal far more than it really does."], "caution": "The crystal's structure or ground state is in some doubt; see the notes after the results.", "structure": {"cell": {"a": 7.166, "b": 11.219, "c": 6.961, "beta": 95.92}, "sites": [["Tl", "2a", 0, 0, 0], ["Cu", "2b", 0, 0.3155, 0.5], ["Sc", "2b", 0, 0.6613, 0.5], ["Br", "4c", 0.1165, 0.4727, 0.7231], ["Br", "4c", 0.1814, 0.7962, 0.7523], ["Br", "4c", 0.1903, 0.165, 0.6859]], "relaxed_in": "r²SCAN+U+rVV10 (U = 3 eV on Cu)", "starting_structure": "a calculated one from the Alexandria database"}, "values": {"mean_charges_e": {"Tl": 0.73, "Cu": 0.83, "Sc": 1.92, "Br": -0.58}, "charges_of_unlike_sites_e": {"Br1": -0.54, "Br2": -0.64, "Br3": -0.56}, "mean_basin_volumes_Å3": {"Tl": 31.7, "Cu": 12.3, "Sc": 10.4, "Br": 36.7}}, "ground_state": {"method": "r²SCAN+U+rVV10", "program": "our DFT code", "energy_above_hull_meV_per_atom": 49, "magnetic_order": "antiferromagnetic"}, "notes_on_the_results": {"notes": ["The remaining notes are on the crystal's structure and ground state.", "The crystal's relaxation began in space group P312 with 9 atoms in the primitive cell, and didn't keep that symmetry."]}, "run_times": {"this_property": ["Our DFT code, r²SCAN+U+rVV10 single point with Bader charges (18 atoms, 98 k-points, spin-polarised): 82 s on 16 vCPUs (Intel Xeon)."]}}